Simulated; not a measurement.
{"material": "ScGa on InP(110)", "family": "metallic compounds on III–V and II–VI semiconductors", "design": {"semiconductor": "InP", "face": "(110)", "contact": "ScGa"}, "name": "ScGa on InP(110)", "semiconductor": "InP", "semiconductor_face": "(110)", "contact": "ScGa", "contact_structure": "relaxed from COD 2310243", "contact_space_group": "Cmcm", "spin": "none, so any magnetic order is left out", "terminating_element": null, "segregated_element": null, "method": "Periodic cells of alternating semiconductor and contact, each with two interfaces and its own orientation of the contact, which takes the strain. The learned potential PET-MAD chose each cell's endings and arrangement. Our DFT code then relaxed all but the semiconductor's middle in r²SCAN (PAW, 480 eV). A barrier joins r²SCAN's Fermi level to the bulk's HSE06 band edges through the electrostatic potential in that middle, with spin–orbit coupling in the valence edge. It and the interface energy are means of the cell's two interfaces. The interface energy is against the bulk semiconductor and the strained contact, whose strain energy is the learned potential's, at the chemical potentials given, and against the pure element for any added atoms. A relaxation has settled once its forces are under 0.12 eV/Å and the next step promises under 0.03 eV, or once they are under 0.35 eV/Å and two steps have gained under 0.03 eV.", "check_against_measurements": {"summary": "This method failed its comparison with measurements on such contacts. Against 47 published barriers of cleanly laid contacts on III–V crystals, nearly all pure metals and two on an antimony-covered face, it was 0.30 eV off (root mean square), and 0.19 eV too low on average. The difference between two contacts on one crystal was 0.22 eV off, which is worse than the 0.17 eV of predicting none, though the difference between two semiconductors under one metal did beat that. These compounds, the ordered alloys and interface energies are unchecked. So these values are this method's, and aren't known to be a real contact's.", "properties": {}}, "notes": ["every interface is clean and at 0 K; the search lets the outer 3 to 4 Å of each crystal mix, which for a reactive metal can take up most or all of the contact, as that may be only 11 Å thick", "the search is short and can miss the lowest arrangement, and the barriers have no image lowering or band bending", "the k-mesh is shifted to leave out the zone's centre, so states at a band's very edge aren't sampled; a negative barrier means that the Fermi level lies in the band, and its size is rough", "VASP supplied the band edges' small steps from the k-mesh to the true extrema, and the spin–orbit shift"], "caution": "Some of these results are doubtful; see the notes after them.", "electron_barrier_eV": 0.06, "hole_barrier_eV": 1.28, "hse06_band_gap_eV": 1.34, "interface_energy_J_per_m2": -0.9, "values_are": "means over the cells", "cells_without_a_result": 0, "barrier_standard_error_eV": 0.14, "barrier_standard_error_is": "from the 0.14 eV by which such a contact's cells usually scatter", "chemical_potentials_against_the_elements_eV": {"In": -0.38, "P": -0.38, "Sc": -0.7, "Ga": -0.7}, "cells": [{"contact_face": "(010)", "contact_strains_percent": [3.1, 1.7], "area_angstrom2": 98.6, "formula": "Ga24In46P50Sc37", "electron_barrier_eV": 0.06, "hole_barrier_eV": 1.28, "interface_energy_J_per_m2": -0.9, "k_mesh": [4, 2, 1], "largest_force_eV_per_angstrom": 0.107, "relaxation_settled": true, "thickest_mixed_layer_angstrom": 2.9, "contact_atoms": 61, "contact_atoms_over_3.6_angstrom_from_the_semiconductors": 29, "structure_from_the_learned_potential": {"lattice_angstrom": [[8.349, 0.0, 0.0], [0.0, 11.807, 0.0], [-3.764, -2.757, 37.197]], "species": ["Ga", "Ga", "Ga", "Ga", "Ga", "Ga", "Sc", "Sc", "Sc", "Sc", "Sc", "Sc", "P", "P", "P", "Sc", "Sc", "Sc", "Sc", "Sc", "P", "P", "Sc", "In", "In", "P", "P", "P", "P", "In", "In", "In", "In", "P", "P", "In", "In", "In", "In", "P", "P", "In", "In", "In", "In", "P", "P", "P", "P", "In", "In", "In", "In", "P", "P", "P", "P", "In", "In", "In", "In", "P", "P", "P", "P", "In", "In", "In", "In", "P", "P", "P", "P", "In", "In", "In", "In", "P", "P", "P", "P", "In", "In", "In", "In", "P", "P", "P", "P", "P", "In", "P", "In", "In", "P", "In", "P", "In", "In", "P", "P", "In", "In", "P", "In", "Sc", "In", "In", "Sc", "Sc", "P", "Sc", "Sc", "P", "P", "Sc", "Sc", "P", "P", "In", "P", "Sc", "Sc", "Sc", "Sc", "Sc", "Sc", "Ga", "Ga", "Ga", "Ga", "Ga", "Ga", "Ga", "Ga", "Ga", "Ga", "Ga", "Ga", "Sc", "Sc", "Sc", "Sc", "Sc", "Sc", "Sc", "Sc", "Sc", "Sc", "Sc", "Sc", "Ga", "Ga", "Ga", "Ga", "Ga", "Ga"], "cartesian_positions_angstrom": [[8.354, 2.334, -14.995], [8.356, 10.082, -15.017], [8.353, 6.324, -15.069], [4.18, 6.314, -15.085], [4.182, 10.143, -14.931], [4.178, 2.35, -14.891], [2.1, 4.379, -14.674], [6.258, 4.381, -14.674], [2.092, 8.203, -14.47], [6.27, 8.197, -14.47], [6.27, 0.297, -14.388], [2.091, 0.289, -14.39], [8.356, 0.853, -12.79], [2.115, 4.628, -12.221], [6.253, 4.626, -12.22], [0.016, 9.98, -12.071], [8.357, 6.326, -12.028], [4.184, 9.891, -11.996], [4.186, 6.289, -11.964], [4.183, 3.059, -11.922], [6.277, 8.144, -11.796], [2.091, 8.14, -11.795], [8.362, 3.191, -11.79], [2.341, 0.545, -11.308], [6.024, 0.548, -11.305], [4.179, 4.526, -9.556], [8.359, 10.564, -9.508], [8.355, 4.482, -9.495], [4.187, 10.474, -9.433], [2.124, 2.933, -9.379], [6.239, 2.936, -9.38], [2.066, 8.991, -9.296], [6.305, 8.988, -9.295], [6.268, 7.357, -7.343], [2.09, 7.359, -7.343], [4.176, 5.852, -7.353], [8.352, 5.862, -7.332], [8.356, 0.047, -7.272], [4.182, 0.049, -7.256], [6.267, 1.495, -7.27], [2.098, 1.494, -7.27], [2.087, 2.952, -5.218], [2.087, 8.855, -5.218], [6.262, 2.952, -5.218], [6.262, 8.855, -5.218], [0.0, 10.331, -5.218], [0.0, 4.428, -5.218], [4.174, 10.331, -5.218], [4.174, 4.428, -5.218], [4.174, 5.904, -3.131], [4.174, 0.0, -3.131], [0.0, 5.904, -3.131], [0.0, 0.0, -3.131], [2.087, 1.476, -3.131], [2.087, 7.38, -3.131], [6.262, 1.476, -3.131], [6.262, 7.38, -3.131], [6.262, 8.855, -1.044], [6.262, 2.952, -1.044], [2.087, 8.855, -1.044], [2.087, 2.952, -1.044], [4.174, 4.428, -1.044], [4.174, 10.331, -1.044], [0.0, 4.428, -1.044], [0.0, 10.331, -1.044], [0.0, 0.0, 1.044], [0.0, 5.904, 1.044], [4.174, 0.0, 1.044], [4.174, 5.904, 1.044], [6.262, 7.38, 1.044], [6.262, 1.476, 1.044], [2.087, 7.38, 1.044], [2.087, 1.476, 1.044], [2.087, 2.952, 3.131], [2.087, 8.855, 3.131], [6.262, 2.952, 3.131], [6.262, 8.855, 3.131], [0.0, 10.331, 3.131], [0.0, 4.428, 3.131], [4.174, 10.331, 3.131], [4.174, 4.428, 3.131], [4.174, 5.904, 5.218], [4.174, 0.0, 5.218], [0.0, 5.904, 5.218], [0.0, 0.0, 5.218], [2.087, 1.476, 5.218], [2.087, 7.38, 5.218], [6.262, 1.476, 5.218], [6.262, 7.38, 5.218], [4.123, 4.384, 7.228], [6.308, 8.863, 7.266], [0.026, 4.474, 7.265], [6.264, 2.986, 7.27], [2.034, 8.824, 7.284], [0.006, 10.361, 7.321], [2.03, 2.893, 7.379], [4.138, 10.29, 7.53], [4.197, 0.483, 9.259], [4.334, 5.674, 9.365], [6.284, 7.429, 9.408], [2.22, 7.377, 9.506], [0.131, 5.619, 9.561], [8.296, 11.626, 9.619], [1.9, 1.607, 9.674], [6.47, 1.947, 9.817], [4.232, 8.917, 10.288], [1.086, 9.448, 11.002], [4.634, 3.583, 11.424], [0.416, 3.117, 11.451], [6.486, 6.207, 11.766], [4.811, 11.226, 11.999], [2.295, 6.356, 12.168], [2.891, 1.285, 12.479], [4.537, 7.698, 12.528], [0.058, 7.663, 12.563], [6.536, 9.455, 12.78], [6.328, 1.42, 12.817], [0.422, 0.934, 12.87], [2.394, 3.895, 12.965], [2.863, 9.76, 13.161], [6.738, 4.071, 13.178], [0.432, 3.219, 14.763], [4.532, 3.485, 14.765], [4.64, 11.403, 15.05], [0.433, 11.394, 15.036], [4.557, 7.498, 15.071], [0.418, 7.579, 15.081], [2.433, 5.56, 15.345], [6.692, 5.434, 15.424], [6.661, 9.468, 15.563], [2.587, 1.442, 15.534], [6.644, 1.456, 15.664], [2.527, 9.433, 15.795], [2.55, 11.422, 17.269], [6.666, 11.349, 17.271], [2.496, 3.526, 16.969], [6.686, 3.509, 17.069], [2.504, 7.408, 17.252], [6.694, 7.457, 17.147], [0.426, 1.556, 17.683], [4.594, 1.599, 17.726], [0.413, 5.418, 17.58], [4.59, 5.414, 17.57], [0.415, 9.448, 17.79], [4.614, 9.387, 17.801], [2.514, 11.31, 20.074], [6.674, 11.297, 20.081], [2.491, 3.56, 19.91], [6.691, 3.568, 19.929], [2.495, 7.446, 20.049], [6.688, 7.435, 20.021], [0.418, 1.519, 20.517], [4.594, 1.6, 20.501], [0.421, 5.507, 20.489], [4.59, 5.471, 20.442], [0.42, 9.399, 20.692], [4.598, 9.358, 20.648]]}, "structure_relaxed_in_r2scan": {"lattice_angstrom": [[8.349, 0.0, 0.0], [0.0, 11.807, 0.0], [-3.778, -2.797, 37.135]], "species": ["Ga", "Ga", "Ga", "Ga", "Ga", "Ga", "Sc", "Sc", "Sc", "Sc", "Sc", "Sc", "P", "P", "P", "Sc", "Sc", "Sc", "Sc", "Sc", "P", "P", "Sc", "In", "In", "P", "P", "P", "P", "In", "In", "In", "In", "P", "P", "In", "In", "In", "In", "P", "P", "In", "In", "In", "In", "P", "P", "P", "P", "In", "In", "In", "In", "P", "P", "P", "P", "In", "In", "In", "In", "P", "P", "P", "P", "In", "In", "In", "In", "P", "P", "P", "P", "In", "In", "In", "In", "P", "P", "P", "P", "In", "In", "In", "In", "P", "P", "P", "P", "P", "In", "P", "In", "In", "P", "In", "P", "In", "In", "P", "P", "In", "In", "P", "In", "Sc", "In", "In", "Sc", "Sc", "P", "Sc", "Sc", "P", "P", "Sc", "Sc", "P", "P", "In", "P", "Sc", "Sc", "Sc", "Sc", "Sc", "Sc", "Ga", "Ga", "Ga", "Ga", "Ga", "Ga", "Ga", "Ga", "Ga", "Ga", "Ga", "Ga", "Sc", "Sc", "Sc", "Sc", "Sc", "Sc", "Sc", "Sc", "Sc", "Sc", "Sc", "Sc", "Ga", "Ga", "Ga", "Ga", "Ga", "Ga"], "cartesian_positions_angstrom": [[8.353, 2.436, -15.002], [8.355, 10.088, -14.929], [8.355, 6.338, -15.038], [4.179, 6.322, -15.048], [4.18, 10.161, -14.853], [4.181, 2.39, -14.908], [2.081, 4.365, -14.64], [6.278, 4.37, -14.642], [2.098, 8.186, -14.411], [6.264, 8.183, -14.413], [6.315, 0.376, -14.329], [2.045, 0.375, -14.328], [8.353, 0.66, -12.612], [2.115, 4.638, -12.195], [6.243, 4.637, -12.196], [0.007, 9.886, -11.975], [8.354, 6.239, -11.921], [4.179, 9.888, -11.942], [4.18, 6.256, -11.918], [4.179, 3.032, -11.979], [6.266, 8.129, -11.758], [2.094, 8.127, -11.756], [8.354, 3.086, -11.993], [2.378, 0.592, -11.312], [5.982, 0.59, -11.31], [4.179, 4.547, -9.568], [8.351, 10.507, -9.432], [8.353, 4.498, -9.576], [4.177, 10.486, -9.415], [2.117, 2.962, -9.442], [6.241, 2.962, -9.442], [2.07, 8.973, -9.264], [6.285, 8.972, -9.264], [6.265, 7.338, -7.318], [2.088, 7.338, -7.318], [4.176, 5.838, -7.358], [8.351, 5.83, -7.37], [8.351, 0.065, -7.267], [4.177, 0.073, -7.254], [6.265, 1.522, -7.298], [2.089, 1.522, -7.298], [2.087, 2.952, -5.218], [2.087, 8.855, -5.218], [6.262, 2.952, -5.218], [6.262, 8.855, -5.218], [0.0, 10.331, -5.218], [0.0, 4.428, -5.218], [4.174, 10.331, -5.218], [4.174, 4.428, -5.218], [4.174, 5.904, -3.131], [4.174, 0.0, -3.131], [0.0, 5.904, -3.131], [0.0, 0.0, -3.131], [2.087, 1.476, -3.131], [2.087, 7.38, -3.131], [6.262, 1.476, -3.131], [6.262, 7.38, -3.131], [6.262, 8.855, -1.044], [6.262, 2.952, -1.044], [2.087, 8.855, -1.044], [2.087, 2.952, -1.044], [4.174, 4.428, -1.044], [4.174, 10.331, -1.044], [0.0, 4.428, -1.044], [0.0, 10.331, -1.044], [0.0, 0.0, 1.044], [0.0, 5.904, 1.044], [4.174, 0.0, 1.044], [4.174, 5.904, 1.044], [6.262, 7.38, 1.044], [6.262, 1.476, 1.044], [2.087, 7.38, 1.044], [2.087, 1.476, 1.044], [2.087, 2.952, 3.131], [2.087, 8.855, 3.131], [6.262, 2.952, 3.131], [6.262, 8.855, 3.131], [0.0, 10.331, 3.131], [0.0, 4.428, 3.131], [4.174, 10.331, 3.131], [4.174, 4.428, 3.131], [4.174, 5.904, 5.218], [4.174, 0.0, 5.218], [0.0, 5.904, 5.218], [0.0, 0.0, 5.218], [2.087, 1.476, 5.218], [2.087, 7.38, 5.218], [6.262, 1.476, 5.218], [6.262, 7.38, 5.218], [4.174, 4.378, 7.228], [6.31, 8.869, 7.282], [0.072, 4.494, 7.265], [6.336, 2.992, 7.286], [2.075, 8.835, 7.285], [0.026, 10.349, 7.312], [2.072, 2.897, 7.397], [4.163, 10.324, 7.536], [4.22, 0.46, 9.389], [4.334, 5.654, 9.403], [6.292, 7.434, 9.434], [2.239, 7.336, 9.475], [0.118, 5.668, 9.556], [8.339, 11.622, 9.608], [1.916, 1.639, 9.697], [6.516, 1.928, 9.791], [4.213, 8.896, 10.269], [1.12, 9.446, 10.959], [4.601, 3.543, 11.401], [0.355, 3.134, 11.45], [6.478, 6.22, 11.794], [4.744, 11.189, 12.01], [2.241, 6.391, 12.17], [2.84, 1.289, 12.476], [4.502, 7.67, 12.532], [0.02, 7.737, 12.565], [6.453, 9.441, 12.795], [6.292, 1.38, 12.757], [0.38, 0.94, 12.844], [2.328, 3.93, 12.965], [2.834, 9.717, 13.185], [6.718, 4.031, 13.141], [0.398, 3.25, 14.753], [4.527, 3.469, 14.721], [4.604, 11.385, 15.012], [0.414, 11.397, 14.995], [4.535, 7.493, 15.067], [0.394, 7.56, 15.079], [2.432, 5.555, 15.344], [6.678, 5.463, 15.416], [6.648, 9.466, 15.571], [2.555, 1.442, 15.509], [6.61, 1.448, 15.593], [2.48, 9.416, 15.802], [2.528, 11.417, 17.245], [6.639, 11.362, 17.246], [2.485, 3.522, 16.962], [6.661, 3.511, 17.034], [2.484, 7.386, 17.271], [6.68, 7.466, 17.198], [0.395, 1.567, 17.651], [4.58, 1.601, 17.681], [0.398, 5.403, 17.569], [4.567, 5.422, 17.556], [0.376, 9.434, 17.774], [4.606, 9.362, 17.787], [2.485, 11.278, 20.044], [6.67, 11.264, 20.045], [2.487, 3.549, 19.869], [6.663, 3.553, 19.893], [2.485, 7.449, 20.065], [6.666, 7.438, 20.036], [0.401, 1.525, 20.457], [4.576, 1.6, 20.419], [0.402, 5.504, 20.494], [4.573, 5.471, 20.435], [0.402, 9.369, 20.705], [4.576, 9.351, 20.666]]}}], "notes_on_the_results": {"notes": ["in cell 1 the two interfaces together are rich in the semiconductor's anions, as the search could choose among a face's endings and add atoms; a real contact with fewer to draw on could have another barrier", "the chemical potentials given are in the middle of the range that the two crystals allow; the search could add or remove atoms at those, as if from a reservoir, and the interface energy includes what that gained; had the two crystals been their only source, with pure elements left over, the same cells would give about 0.0 J/m², or less if those elements reacted in turn", "at electron barriers under 0.09 eV the Fermi level is inside r²SCAN's own conduction band, whose electrons may hold the barrier up", "in its cell the two crystals have mixed, so the interface isn't abrupt: the barrier there is that of the mixed layer found, and not of the contact's own crystal and face, and the interface energy includes the heat of that reaction, as far as this thin cell and short search let it go"]}, "run_times": ["structure search with the learned potential PET-MAD, 4 runs (136 to 166 atoms): 547 to 1,257 s each on 16 vCPUs (AMD EPYC).", "r²SCAN relaxation in our DFT code (157 atoms): 623 s on 16 vCPUs (Intel Xeon).", "r²SCAN single point in our DFT code (157 atoms): 1,284 s on 16 vCPUs (Intel Xeon)."]}